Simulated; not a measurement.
{"formula": "La3MnFeS7", "space_group": "P6_3", "property": "refractive index and optical absorption", "method": {"name": "r²SCAN by independent particles, moved to HSE06's gap, without excitons, local fields, phonons or spin–orbit coupling", "program": "dft", "known_error": "We have no test on magnets, and in our tests on 54 other crystals with direct gaps over 1.2 eV, it missed the refractive index measured below the gap by 3% on average."}, "notes": ["In a magnet one shift for all transitions is crude, and those within an ion's own shell, which colour many such crystals, are missing. r²SCAN misplaces the f levels of La, so the transitions from or to them are unreliable.", "HSE06 can open a false gap in a magnetic chalcogenide, pnictide or intermetallic compound of V, Cr, Fe, Co or Ni that is really a metal, or make a real gap far too wide: in one of our tests three times the measured one.", "The onsets share the error of HSE06's gap. In our tests on 44 magnetic insulators of 3d metals, HSE06 missed the measured gap, mostly an edge of absorption, by 0.7 eV on average, and was usually too wide.", "Coordinates of k are in the reciprocal axes of the conventional cell.", "The remaining notes are on the crystal's structure and ground state.", "r²SCAN can choose the wrong magnetic order, or give one to a crystal that really has none."], "caution": "The crystal's structure or ground state is in some doubt; see the notes after the results.", "structure": {"cell": {"a": 10.28, "c": 6}, "sites": [["La", "6c", 0.1396, 0.3755, 0], ["Mn", "2a", 0, 0, 0.2261], ["Fe", "2b", "1/3", "2/3", 0.5844], ["S", "2b", "1/3", "2/3", 0.2129], ["S", "6c", 0.0871, 0.2335, 0.4689], ["S", "6c", 0.1012, 0.5828, 0.7249]], "relaxed_in": "r²SCAN", "starting_structure": "a calculated one from the Materials Project"}, "values": {"refractive_index_at_long_wavelengths": 2.57, "electronic_permittivity": 6.63, "refractive_index_at_589_nm": 2.81, "refractive_index_at_589_nm_by_polarisation": {"across c": 2.82, "along c": 2.78}, "birefringence_at_long_wavelengths": 0.009, "birefringence_at_589_nm": 0.039, "abbe_number": null, "onset_of_direct_absorption_at_1_per_μm_eV": 2.37, "onset_above_band_gap_eV": 0.04, "onset_of_direct_absorption_at_10_per_μm_eV": 2.75, "direct_absorption_at_589_nm_per_μm": 0, "efficiency_of_an_ideal_solar_cell_0.5_μm_thick_by_direct_absorption_percent": 14.7}, "ground_state": {"method": "r²SCAN", "program": "dft", "energy_above_hull_meV_per_atom": 0, "magnetic_order": "antiferromagnetic"}, "notes_on_the_results": {"notes": ["Every transition is moved up by 1.13 eV, which makes the least direct gap 2.33 eV, as in HSE06. That is also its band gap, to within 0.02 eV.", "The transition across r²SCAN's least direct gap, at a point near k = (0, 0, 0.43), is forbidden or nearly so: its Kane energy 2|p|²/m is under 0.01 eV. The first transition at that point whose mean Kane energy is 1 eV or more lies 1.43 eV higher.", "The polarisations' onsets lie close together: their spread, from where one reaches 1 per μm to where all do, is 0.02 eV.", "Up to 9 eV, the mean ε₂, smoothed, has peaks of 2.2 at 2.9 eV, 5.9 at 3.9 eV and 8.0 at 7.7 eV.", "The mean index rises by 0.2221 from 656 to 486 nm, for an Abbe number of 8.2, which doesn't count, since the crystal absorbs at or near those wavelengths.", "Sunlight (AM1.5G) offers 8.6 mA/cm² above the band gap of 2.32 eV, of which a film 500 nm thick on a mirror, with no reflection at its front, absorbs 7.9. With only the radiative loss of a perfect absorber with that gap, a film's efficiency would be 14.7%.", "The remaining notes are on the crystal's structure and ground state.", "Without a U, the gap in r²SCAN of a compound with moments on an open d shell can be several times too narrow."]}, "run_times": {"this_property": ["HSE06 single point with band energies (24 atoms, 16 k-points, bands at 4 k-points, spin-polarised): 2.5 min on 16 vCPUs (AMD EPYC).", "r²SCAN single point with independent-particle optics, 2 runs (24 atoms, 96 k-points, spin-polarised): 2.0 min (1 k-point for the optics, 127 empty bands) and 40 min (194 empty bands) on 16 vCPUs.", "Together these used 12 vCPU-hours."]}}